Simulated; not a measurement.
{"formula": "RbMgTiBr6", "space_group": "C2/c", "property": "band gap", "method": {"name": "HSE06, without phonons or spin–orbit coupling", "program": "dft", "known_error": "In our tests on 44 magnetic insulators of 3d metals, HSE06 missed the measured gap, mostly an edge of absorption, by 0.7 eV on average, and was usually too wide."}, "notes": ["HSE06's band edges were sought on its k-mesh, at points where the ground state's bands lie at or near their edges, and where its own levels pointed to a narrower gap. So a place that symmetry doesn't fix is usually taken from those bands, and is only rough.", "Excitations within a partly filled d shell can absorb light far below this gap.", "Coordinates of k are in the reciprocal axes of the conventional cell.", "The remaining notes are on the crystal's structure and ground state.", "The crystal's structure is within 0.1 Å of space group P-31c.", "r²SCAN+U+rVV10 can choose the wrong magnetic order, or give one to a crystal that really has none.", "A U can give moments to a compound with one d electron that really has none, as it does the metal SrVO₃, and VO₂, whose ions really pair.", "With a U, an order of the d orbitals can distort a crystal far more than it really does."], "caution": "The crystal's structure or ground state is in some doubt; see the notes after the results.", "structure": {"cell": {"a": 6.815, "b": 11.763, "c": 15.011, "beta": 90.28}, "sites": [["Rb", "4a", 0, 0, 0], ["Mg", "4e", 0, 0.3299, 0.25], ["Ti", "4e", 0, 0.6664, 0.25], ["Br", "8f", 0.132, 0.4979, 0.8494], ["Br", "8f", 0.1786, 0.1866, 0.8498], ["Br", "8f", 0.1908, 0.1833, 0.3517]], "relaxed_in": "r²SCAN+U+rVV10 (U = 1.4 eV on Ti)", "starting_structure": "a calculated one from the Alexandria database"}, "values": {"band_gap_eV": 2.65, "gap_type": "direct", "valence_top_at": "near k = (0.49, 0, 0.35)", "conduction_bottom_at": "near k = (0.49, 0, 0.35)", "least_direct_gap_eV": 2.65, "sizes_of_the_largest_moments_within_atomic_spheres_μB": {"Ti": 0.87}}, "ground_state": {"method": "r²SCAN+U+rVV10", "program": "dft", "energy_above_hull_meV_per_atom": 33, "band_gap_eV": 1.71, "magnetic_order": "ferromagnetic", "kind_of_order_is_decided_in_this_method": false}, "notes_on_the_results": {"notes": ["Both edges belong to the majority spin.", "The conduction bands are as low at the zone-boundary point k = (0.5, 0.5, 0), to within 0.01 eV.", "The remaining notes are on the crystal's structure and ground state.", "The crystal's relaxation began in space group P-31c with 18 atoms in the primitive cell, and didn't keep that symmetry.", "The magnetic order is undecided, since the lowest states are too close to rank with confidence."]}, "run_times": {"this_property": ["HSE06 single point with band energies (18 atoms, 12 k-points, bands at 6 k-points, spin-polarised): 68 s on 16 vCPUs (Intel Xeon)."]}}